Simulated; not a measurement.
{"formula": "Ca3Ni2Zn2P4", "space_group": "P-3m1", "property": "optical response and colour of a metal", "method": {"name": "r²SCAN", "program": "dft", "known_error": "In our tests on 21 metals, its reflectance near 633 nm missed the measured one by 4 percentage points in the median, but by 19 to 28 in copper, TiN and AuAl₂, and in an earlier test by 38 in VN."}, "notes": ["The spectrum is that of independent particles, without local fields or spin–orbit coupling. The free electrons' damping isn't calculated, but taken as 0.1 eV. The transitions between bands are smeared by 0.1 eV, and their lifetimes, which would smooth peaks and dips, are left out.", "A reflectance is a flat surface's at normal incidence, and the colour is that of its mirror reflection in daylight. They and ε are means over polarisations. The film is free-standing and has that mean ε, and the sunlight is AM1.5G. The sphere is far smaller than the wavelength, and a value for a range is a mean over photon energy. The dip is the lowest clear local minimum from 390 to 750 nm, and its place is only rough.", "These are the figures of the magnetic order that is given, and can change much with that order. The plasma energy and colour can be far off if the moments are false.", "The lowest plasmon is taken as the first energy at which ε₁ rises through zero with an ε₂ under 2, or under 5 if that zero is sharp. The strongest peak of energy loss can lie far higher. Over 8 eV ε₁ often grazes zero, so the plasmon can be many eV wide, and another zero could have counted. Its energy hasn't been tested against measurement."], "caution": "The crystal's structure or ground state is in some doubt; see the notes after the results.", "structure": {"cell": {"a": 3.902, "c": 15.189}, "sites": [["Ca", "1a", 0, 0, 0], ["Ca", "2c", 0, 0, 0.272], ["Ni", "2d", "1/3", "2/3", 0.1362], ["Zn", "2d", "1/3", "2/3", 0.5592], ["P", "2d", "1/3", "2/3", 0.3924], ["P", "2d", "1/3", "2/3", 0.8633]], "relaxed_in": "r²SCAN", "starting_structure": "a calculated one, made by putting other elements into a structure from the Materials Project or the Crystallography Open Database and relaxing it with the learned potential PET-OMat"}, "values": {"unscreened_plasma_energy_of_free_electrons_eV": 3.33, "least_unscreened_plasma_energy_over_polarisations_eV": 0.23, "polarisation_of_plasmon_and_onset": "across c", "lowest_plasmon_eV": 15.67, "interband_onset_eV": null, "reflectance_percent": {"450 nm": 29, "550 nm": 29, "633 nm": 26, "650 nm": 27}, "permittivity_at_633_nm": {"ε1": 6.0, "ε2": 4.0}, "dip_in_reflectance": {"wavelength_nm": 620, "reflectance_percent": 26}, "interband_ε2": {"0.5 eV": 2.3, "0.75 eV": 15, "1 eV": 4.3, "1.25 eV": 3.3, "1.5 eV": 6.8, "2 eV": 3.9, "3 eV": 8.2, "5 eV": 9.2}, "colour_CIELAB": {"L*": 60, "a*": -3, "b*": -2, "C*": 3}, "sunlight_absorbed_by_an_opaque_piece_percent": 62, "daylight_through_a_10_nm_film_percent": 55, "width_of_hyperbolic_range_eV": 0.29, "absorption_of_a_small_sphere_in_water_um2_per_um3": {"400 to 700 nm": 12, "700 to 1350 nm": 11}, "mean_interband_ε2_from_800_to_2500_nm": 6.8}, "ground_state": {"method": "r²SCAN", "program": "dft", "energy_above_hull_meV_per_atom": 38, "magnetic_order": "ferromagnetic", "kind_of_order_is_decided_in_this_method": false}, "notes_on_the_results": {"notes": ["The free electrons' plasma energy is 3.33 eV (4.1 across c and 0.2 along c). The plasmon is given for light polarised across c, where the crystal conducts best. That polarisation's ε₁ first rises through zero at 1.27 eV, but with an ε₂ of 5.1 that is too damped to count as a plasmon. The lowest zero that is sharp, or has little loss, is the plasmon at 15.67 eV.", "Up to 8 eV, the mean ε₂ of the transitions between bands has local peaks of 15 at 0.8 eV, 7.2 at 1.6 eV, 8.5 at 2.9 eV and 12 at 4.1 eV. For light polarised across c, the ε₂ of the transitions between bands is already over 1 at 0.3 eV, the lowest energy that is looked at, so no onset is given. A clear window, in which it stays under 1 just above the plasmon, is looked for only where the plasmon lies under 5 eV.", "At 633 nm, by axis, ε is 2.4 + 4.4i across c and 13 + 3.4i along c. Depending on the polarisation, it reflects 22% across c and 33% along c, a contrast of 12 points by the unrounded values.", "Between 0.5 and 5 eV, a small sphere of it in water absorbs with its most prominent peak at 1.17 eV, where its cross-section for each volume is 21 μm² per μm³ and ε is −3.7 + 4.0i for the polarisation that absorbs most. By 5 eV that cross-section has risen further, to 46. The sphere's plasmon needs ε₁ near −3.5 and a small ε₂.", "From 0.87 eV to 1.16 eV the crystal is hyperbolic: ε₁ is negative for one polarisation and positive for another, and in both larger in size than ε₂. The loss matters least at 1.04 eV, where ε is −12 + 5.9i across c and 12 + 0.76i along c. Its lower end is set by the negative ε₁, and just beyond it ε is −19 + 20i across c. Its upper end is set by the negative ε₁, and just beyond it ε is −3.7 + 4.0i across c. The next widest such range is from 0.38 to 0.60 eV.", "The remaining notes are on the crystal's structure and ground state.", "The magnetic order is undecided, since the lowest states are too close to rank with confidence. DFT often gives a metal weak moments that the real one lacks, so this one's may not be real."]}, "run_times": {"this_property": ["r²SCAN single point with independent-particle optics (11 atoms, 676 k-points, 140 bands, k·p interpolation between the k-points, spin-polarised): 78 s on 16 vCPUs (AMD EPYC)."]}}